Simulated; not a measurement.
{"material": "amorphous SiO₂/largely crystalline HfO₂ with an oxide layer of 50% Lu and 50% Pm", "family": "dipole layers between amorphous silica and largely crystalline hafnia", "design": {"dopant": "Lu", "codopant": "Pm", "share": 50}, "added_cations_1e14_per_cm2": {"Lu": 3.63, "Pm": 3.63}, "method": "Learned potentials made this structure. NEP89 quenched the two films, and PET-MAD relaxed them, and then, with every mass set to 25 u, melted the middle of the stack at 5000 K, held it at 3200 K for 4.5 ps, cooled it to 1400 K in 9 ps and then to 100 K, and relaxed it. r²SCAN in our DFT code at 500 eV (PAW, Γ point, dipole correction) then relaxed it for up to 12 steps, towards 0.12 eV/Å. Atoms tagged 0 stayed where the potentials put them, and those tagged 2 moved as one body. The undoped stacks' and crystalline oxides' values were calculated beforehand in our DFT code, with the same PAW files. A threshold shift is the vacuum step of a blank, which is the same stack with a layer of HfO₂, less this stack's. The learned potential is poor for open 4f shells, so it melted La in place of Pm, and only the DFT relaxation tells the two apart. There Pm is trivalent, with its 4f electrons held in the core, so their levels are left out of the gap.", "check_against_measurements": "This method missed its check: for six elements, differences between mean shifts were 0.32 V off, where 0.25 was allowed and predicting no change gives 0.44. That supports a large change's direction, and not its size. The other quantities are unchecked. No measured shift was compared for Lu. No measured shift was compared for Pm.", "limits": "There is no silicon channel, gate metal or fixed charge, and the layer was put at the interface by hand. The potentials have no explicit long-range electrostatics. PET-MAD's energies favour large dipoles more than r²SCAN's do, so it probably exaggerates differences between layers. The slab's free faces can set its gap. The melt's height is fixed by an assumed volume for each oxide, which the added thickness mostly repeats.", "note": "This is one small glass. Its step scatters from glass to glass by 0.6 to 1.2 V, depending on the layer, so only the mean of many is a prediction. A state's shares are as our DFT code divides it among the atoms, and another division would give other shares.", "caution": "Some of these results are doubtful; see the notes after them.", "zero_of_the_shifts": "The blank only adds HfO₂ to HfO₂, which should shift nothing, yet its vacuum step lies 0.26 ± 0.05 V from that of the stack with no layer, for an unknown cause. So the zero of these shifts is unsure by about that much, and those from the blank were mostly more negative than the measured ones.", "threshold_shift_of_all_cells_V": {"mean": -0.48, "standard_error": 0.073, "cells": 127, "mean_from_the_stack_with_no_layer": -0.215}, "r2SCAN": {"vacuum_step_hafnia_less_silica_eV": -1.075, "slab_gap_eV": 4.238, "highest_filled_state_shares": {"Si": 0.0, "O": 0.96, "Hf": 0.04, "Pm": 0.0, "Lu": 0.0}, "lowest_empty_state_shares": {"Si": 0.0, "O": 0.42, "Hf": 0.53, "Pm": 0.03, "Lu": 0.01}, "threshold_shift_V": -0.72, "largest_force_left_eV_per_angstrom": 0.084, "dopants": {"Lu": {"effective_coordination_number": 5.19, "oxygen_bond_angstrom": 2.203, "share_of_its_oxygens_on_Si": 0.26, "share_of_its_oxygens_on_Hf": 0.79}, "Pm": {"effective_coordination_number": 6.17, "oxygen_bond_angstrom": 2.424, "share_of_its_oxygens_on_Si": 0.36, "share_of_its_oxygens_on_Hf": 0.8}}, "Si_O_Si_bridges": 41, "oxygens_on_one_Si": 13, "O_O_bonds": 0}, "structure_from_the_learned_potentials": {"cell_angstrom": [10.5, 10.5, 29.0], "elements": "Si O O Si O O Si O O O O O O O O O O O Si Si O Si O O O O Si Si O O Si O O Si Si O Si O Si Si O O O O Si Si O O O O O O O Si Si O O O Si Si Si O O Si O O O Si O O O Si O O O O Hf O O O O Hf O O O O Hf O O O O O O Hf O Hf O O Hf O O O O Hf Hf Hf Hf Hf O Hf Hf Hf Hf O Hf Hf Hf O Hf O O O O Hf O Hf O O O O O O O O O O Hf O O Hf O Hf O O Pm Lu Pm Lu Lu Lu Pm O Pm O O O O O O O O O O O", "tags": "00100110100011011001000010011011101100100111100001101101110010010111010111121121111211222212122221221222112121112122112211122111221212221122211211111111111111111111", "positions_angstrom": [[9.808, 4.388, 5.971], [6.827, 3.411, 7.765], [7.751, 5.71, 11.661], [0.954, 9.727, 6.418], [6.502, 7.398, 5.422], [4.223, 7.876, 9.868], [2.976, 4.506, 9.171], [2.878, 5.903, 8.327], [8.518, 7.406, 9.795], [0.759, 0.532, 5.433], [5.803, 4.938, 5.974], [9.678, 7.114, 7.426], [1.235, 6.22, 18.849], [4.177, 1.867, 11.452], [9.866, 4.404, 7.586], [3.29, 9.964, 11.197], [9.605, 1.135, 11.89], [4.779, 7.23, 7.26], [6.358, 0.833, 6.406], [9.445, 10.225, 11.057], [8.28, 4.0, 5.577], [10.03, 7.358, 5.863], [0.396, 3.266, 5.478], [7.738, 0.859, 7.305], [6.027, 4.828, 9.95], [0.888, 8.255, 5.737], [6.811, 3.658, 6.168], [9.108, 6.33, 10.923], [2.783, 9.307, 13.596], [4.859, 0.7, 7.123], [10.434, 4.094, 9.076], [0.539, 8.339, 17.527], [0.26, 9.366, 11.391], [3.263, 0.778, 7.557], [5.835, 3.516, 9.005], [3.157, 4.92, 10.737], [3.914, 7.117, 8.603], [10.159, 9.804, 7.44], [5.779, 2.073, 11.425], [6.037, 6.415, 6.618], [4.265, 3.652, 8.584], [0.158, 3.467, 12.519], [6.175, 2.186, 9.868], [1.551, 3.847, 8.942], [3.417, 5.788, 12.078], [0.844, 1.93, 6.283], [7.196, 6.24, 7.776], [6.655, 10.052, 5.425], [10.175, 5.834, 5.297], [1.604, 1.635, 11.18], [6.305, 3.477, 12.153], [2.39, 1.992, 6.846], [9.982, 5.354, 9.97], [2.997, 0.974, 10.738], [7.415, 8.677, 5.82], [10.053, 6.715, 12.157], [9.994, 2.831, 9.984], [3.18, 0.985, 9.14], [9.21, 0.554, 7.952], [8.287, 7.394, 8.195], [0.11, 2.314, 11.424], [6.299, 2.237, 5.562], [8.869, 8.301, 5.175], [3.659, 8.839, 12.294], [10.222, 1.77, 7.483], [4.54, 2.694, 14.176], [6.589, 1.084, 12.392], [5.38, 2.731, 17.449], [7.6, 8.695, 7.462], [9.104, 0.207, 9.52], [2.43, 9.941, 7.086], [6.324, 5.007, 11.533], [6.076, 10.382, 20.099], [0.793, 7.229, 15.025], [9.503, 5.165, 20.235], [6.087, 8.983, 23.813], [5.017, 7.702, 17.862], [6.149, 6.286, 16.705], [2.589, 8.986, 23.815], [8.157, 8.958, 17.435], [0.478, 1.253, 17.576], [9.146, 1.907, 17.152], [9.512, 3.805, 16.697], [4.334, 6.581, 21.811], [7.775, 0.851, 18.178], [9.446, 2.736, 19.143], [4.332, 2.583, 23.387], [9.585, 6.544, 23.772], [0.835, 9.305, 22.002], [2.585, 3.731, 23.825], [6.809, 3.527, 17.648], [6.083, 1.29, 23.758], [1.403, 4.832, 16.69], [2.586, 10.42, 22.282], [0.828, 1.335, 21.802], [6.087, 10.421, 22.285], [4.331, 1.33, 21.801], [5.073, 2.01, 18.861], [9.587, 10.425, 22.288], [9.587, 8.988, 23.82], [5.768, 0.108, 14.455], [4.336, 9.303, 21.996], [7.836, 1.334, 21.806], [4.337, 7.837, 23.392], [0.629, 1.435, 19.646], [7.878, 9.55, 19.324], [0.833, 2.583, 23.392], [2.191, 2.755, 17.133], [6.08, 3.732, 23.815], [10.444, 4.642, 18.542], [7.862, 6.378, 19.705], [6.436, 2.214, 14.313], [7.838, 7.837, 23.392], [7.971, 9.001, 14.659], [6.084, 5.171, 22.291], [2.584, 5.172, 22.297], [7.713, 5.065, 16.398], [1.795, 2.471, 15.264], [0.836, 7.839, 23.397], [9.584, 1.292, 23.763], [1.469, 3.246, 19.033], [2.334, 0.234, 20.008], [5.213, 8.575, 12.562], [9.586, 5.174, 22.298], [7.839, 6.583, 21.81], [6.857, 9.545, 13.082], [9.685, 0.037, 20.108], [5.661, 1.686, 16.26], [7.836, 4.057, 22.005], [7.84, 9.306, 22.0], [6.714, 4.126, 14.886], [2.586, 6.544, 23.768], [6.541, 7.826, 19.236], [2.581, 1.29, 23.753], [0.835, 4.058, 22.01], [6.089, 6.541, 23.763], [1.704, 6.861, 16.855], [3.18, 0.99, 17.372], [4.331, 4.054, 22.0], [7.834, 2.585, 23.392], [9.583, 3.734, 23.824], [4.146, 0.028, 18.98], [4.1, 3.669, 17.016], [0.832, 6.586, 21.814], [4.509, 5.037, 15.065], [0.913, 8.101, 12.891], [7.126, 2.683, 19.933], [6.97, 10.298, 16.258], [9.323, 7.905, 16.013], [0.735, 8.101, 19.695], [0.335, 4.627, 14.387], [2.867, 7.364, 11.997], [3.474, 0.758, 14.924], [8.168, 1.496, 15.414], [5.071, 5.742, 12.314], [9.159, 8.012, 19.902], [3.55, 8.516, 18.961], [8.823, 5.98, 17.92], [8.153, 9.453, 11.641], [6.441, 5.016, 20.159], [2.734, 5.262, 13.431], [3.624, 6.973, 16.49], [8.885, 6.01, 15.149], [5.251, 9.575, 17.344]]}, "structure_after_r2SCAN": {"cell_angstrom": [10.5, 10.5, 29.0], "elements": "Si O O Si O O Si O O O O O O O O O O O Si Si O Si O O O O Si Si O O Si O O Si Si O Si O Si Si O O O O Si Si O O O O O O O Si Si O O O Si Si Si O O Si O O O Si O O O Si O O O O Hf O O O O Hf O O O O Hf O O O O O O Hf O Hf O O Hf O O O O Hf Hf Hf Hf Hf O Hf Hf Hf Hf O Hf Hf Hf O Hf O O O O Hf O Hf O O O O O O O O O O Hf O O Hf O Hf O O Pm Lu Pm Lu Lu Lu Pm O Pm O O O O O O O O O O O", "tags": "00100110100011011001000010011011101100100111100001101101110010010111010111121121111211222212122221221222112121112122112211122111221212221122211211111111111111111111", "positions_angstrom": [[9.808, 4.388, 5.971], [6.827, 3.411, 7.765], [7.668, 5.72, 11.662], [0.954, 9.727, 6.418], [6.502, 7.398, 5.422], [4.21, 7.909, 9.851], [2.957, 4.5, 9.159], [2.878, 5.903, 8.327], [8.503, 7.397, 9.799], [0.759, 0.532, 5.433], [5.803, 4.938, 5.974], [9.678, 7.114, 7.426], [0.811, 6.286, 18.761], [4.098, 1.948, 11.331], [9.866, 4.404, 7.586], [3.196, 10.024, 11.208], [9.506, 1.155, 11.884], [4.779, 7.23, 7.26], [6.358, 0.833, 6.406], [9.328, 10.244, 11.067], [8.28, 4.0, 5.577], [10.03, 7.358, 5.863], [0.396, 3.266, 5.478], [7.738, 0.859, 7.305], [5.975, 4.869, 9.939], [0.888, 8.255, 5.737], [6.811, 3.658, 6.168], [9.052, 6.302, 10.932], [2.659, 9.356, 13.597], [4.859, 0.7, 7.123], [10.412, 4.09, 9.079], [0.142, 8.408, 17.416], [0.118, 9.361, 11.427], [3.263, 0.778, 7.557], [5.83, 3.551, 8.994], [3.082, 4.941, 10.723], [3.914, 7.117, 8.603], [10.159, 9.804, 7.44], [5.696, 2.104, 11.339], [6.037, 6.415, 6.618], [4.265, 3.652, 8.584], [-0.001, 3.517, 12.503], [6.182, 2.206, 9.82], [1.53, 3.841, 8.932], [3.294, 5.843, 12.045], [0.844, 1.93, 6.283], [7.196, 6.24, 7.776], [6.655, 10.052, 5.425], [10.175, 5.834, 5.297], [1.511, 1.674, 11.186], [6.178, 3.499, 12.111], [2.39, 1.992, 6.846], [9.942, 5.347, 9.97], [2.898, 1.023, 10.718], [7.415, 8.677, 5.82], [10.0, 6.648, 12.184], [9.938, 2.828, 9.962], [3.106, 0.987, 9.126], [9.21, 0.554, 7.952], [8.287, 7.394, 8.195], [0.007, 2.345, 11.436], [6.299, 2.237, 5.562], [8.869, 8.301, 5.175], [3.528, 8.882, 12.29], [10.222, 1.77, 7.483], [4.224, 2.741, 14.036], [6.47, 1.113, 12.319], [5.041, 2.775, 17.318], [7.6, 8.695, 7.462], [9.068, 0.201, 9.51], [2.43, 9.941, 7.086], [6.221, 5.048, 11.536], [5.566, 10.376, 19.901], [0.525, 7.271, 14.991], [9.0, 5.199, 20.026], [5.582, 9.046, 23.596], [4.655, 7.742, 17.606], [5.852, 6.345, 16.476], [2.084, 9.048, 23.597], [7.726, 8.974, 17.326], [0.068, 1.33, 17.391], [8.731, 1.985, 17.022], [9.176, 3.865, 16.56], [3.829, 6.643, 21.593], [7.35, 0.904, 18.047], [9.013, 2.786, 18.998], [3.827, 2.645, 23.169], [9.08, 6.607, 23.554], [0.331, 9.367, 21.784], [2.08, 3.794, 23.607], [6.495, 3.556, 17.475], [5.578, 1.352, 23.54], [1.047, 4.93, 16.581], [2.081, 10.482, 22.064], [0.323, 1.397, 21.584], [5.583, 10.483, 22.067], [3.826, 1.392, 21.584], [4.734, 2.065, 18.729], [9.082, 10.487, 22.07], [9.082, 9.05, 23.602], [5.442, 0.153, 14.295], [3.832, 9.365, 21.778], [7.331, 1.396, 21.588], [3.832, 7.899, 23.174], [0.199, 1.47, 19.454], [7.409, 9.616, 19.184], [0.328, 2.645, 23.174], [1.833, 2.851, 16.981], [5.575, 3.794, 23.597], [10.046, 4.71, 18.391], [7.396, 6.43, 19.475], [6.121, 2.269, 14.18], [7.333, 7.899, 23.175], [7.694, 9.046, 14.603], [5.579, 5.234, 22.073], [2.079, 5.234, 22.08], [7.402, 5.101, 16.175], [1.53, 2.608, 15.117], [0.331, 7.901, 23.179], [9.079, 1.354, 23.545], [1.041, 3.297, 18.881], [1.873, 0.23, 19.801], [5.072, 8.545, 12.516], [9.081, 5.237, 22.08], [7.334, 6.645, 21.592], [6.659, 9.593, 13.005], [9.239, 0.072, 19.906], [5.284, 1.727, 16.119], [7.331, 4.119, 21.787], [7.335, 9.368, 21.782], [6.358, 4.182, 14.733], [2.081, 6.606, 23.55], [6.064, 7.871, 19.062], [2.077, 1.352, 23.535], [0.33, 4.12, 21.792], [5.584, 6.603, 23.545], [1.413, 6.938, 16.843], [2.807, 1.072, 17.195], [3.826, 4.116, 21.782], [7.329, 2.648, 23.174], [9.078, 3.796, 23.606], [3.721, 0.049, 18.774], [3.77, 3.73, 16.883], [0.327, 6.648, 21.596], [4.207, 5.024, 14.988], [0.799, 8.113, 12.923], [6.765, 2.795, 19.737], [6.61, 10.343, 16.126], [8.975, 7.88, 15.988], [0.238, 8.204, 19.575], [0.137, 4.796, 14.29], [2.747, 7.418, 11.939], [3.237, 0.868, 14.857], [7.8, 1.548, 15.29], [4.946, 5.76, 12.314], [8.673, 8.052, 19.761], [3.09, 8.523, 18.616], [8.461, 6.109, 17.702], [8.006, 9.49, 11.602], [5.99, 5.04, 19.924], [2.534, 5.36, 13.38], [3.306, 6.859, 16.315], [8.632, 5.998, 14.952], [4.833, 9.638, 17.128]]}, "notes_on_the_results": {"known_limit": "Where our DFT code holds a lanthanide's 4f shell in the core, it uses pslibrary's PAW files with an added f projector. That projector was set by agreement with VASP, so a repeat in VASP isn't wholly independent. "}, "run_times": ["melt and quench of 2 cells with the learned potential PET-MAD, 64 runs (164 atoms): 2,799 to 5,466 s each on 4 vCPUs (AMD EPYC, Intel Xeon).", "r²SCAN relaxation in our DFT code, 128 runs (164 atoms): 192 to 1,588 s each on 16 vCPUs (AMD EPYC, Intel Xeon).", "HSE06 single point in our DFT code, 4 runs (164 atoms): 889 to 1,066 s each on 16 vCPUs (Intel Xeon)."]}